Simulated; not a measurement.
{"formula": "TlCuAsBr6", "space_group": "C2", "property": "refractive index and optical absorption", "method": {"name": "r²SCAN+rVV10 by independent particles, moved to HSE06's gap, without excitons, local fields, phonons or spin–orbit coupling", "program": "dft", "known_error": "We have no test on magnets, and in our tests on 54 other crystals with direct gaps over 1.2 eV, it missed the refractive index measured below the gap by 3% on average."}, "notes": ["Spin–orbit coupling, which is left out, may change the gap and this spectrum.", "The onsets share the error of HSE06's gap. In our tests on 44 magnetic insulators of 3d metals, HSE06 missed the measured gap, mostly an edge of absorption, by 0.7 eV on average, and was usually too wide.", "The remaining notes are on the crystal's structure and ground state.", "r²SCAN binds monovalent Cu in halides too weakly against divalent Cu and the metal, by 0.3 to 0.5 eV for each Cu atom in our tests against measurement. So it makes the real CuCl, CuBr and CuI unstable, and halides with less Cu too stable.", "Without a U, the gap in r²SCAN+rVV10 of a compound with moments on an open d shell can be several times too narrow.", "r²SCAN+rVV10 can choose the wrong magnetic order, or give one to a crystal that really has none."], "caution": "Some of these results are doubtful; see the notes after them.", "values": {"refractive_index_at_long_wavelengths": 2.37, "electronic_permittivity": 5.63, "refractive_index_at_589_nm": 2.47, "refractive_index_at_589_nm_by_polarisation": {"at 37° from a": 2.31, "at 52° from c": 2.49, "at 17° from b": 2.61}, "birefringence_at_long_wavelengths": 0.161, "birefringence_at_589_nm": 0.302, "abbe_number": null, "onset_of_direct_absorption_at_1_per_μm_eV": 1.6, "onset_above_band_gap_eV": 0.13, "onset_of_direct_absorption_at_10_per_μm_eV": 1.66, "direct_absorption_at_589_nm_per_μm": 1.8, "efficiency_of_an_ideal_solar_cell_0.5_μm_thick_by_direct_absorption_percent": 27.0}, "structure": {"cell": {"a": 7.761, "b": 10.921, "c": 6.631, "beta": 103.91}, "sites": [["Tl", "2a", 0, 0, 0], ["Cu", "2b", 0, 0.7519, 0.5], ["As", "2b", 0, 0.3902, 0.5], ["Br", "4c", 0.1164, 0.6059, 0.7647], ["Br", "4c", 0.1549, 0.2493, 0.7669], ["Br", "4c", 0.2123, 0.9094, 0.6527]], "relaxed_in": "r²SCAN+rVV10", "starting_structure": "a calculated one from the Alexandria database"}, "ground_state": {"method": "r²SCAN+rVV10", "program": "dft", "energy_above_hull_meV_per_atom": 55, "magnetic_order": "antiferromagnetic"}, "notes_on_the_results": {"notes": ["Every transition is moved up by 0.89 eV, which makes the least direct gap 1.60 eV, as in HSE06. The band gap in HSE06 is 1.46 eV, and without phonons nothing is absorbed between the two.", "The transition across r²SCAN+rVV10's least direct gap is weak: its Kane energy 2|p|²/m is 0.05 eV, as a mean over polarisations. The first transition at that point whose mean Kane energy is 1 eV or more lies 2.12 eV higher. But absorption is strong just above that gap, so the transition across the least direct gap doesn't describe the edge.", "The polarisations' onsets lie close together: their spread, from where one reaches 1 per μm to where all do, is 0.01 eV.", "Up to 9 eV, the mean ε₂, smoothed by 0.1 eV, has peaks of 2.2 at 1.7 eV, 1.8 at 2.6 eV, 7.1 at 4.5 eV and 3.2 at 8.7 eV.", "Light of 589 nm lies above the direct gap, so the index there is the real part of a complex one, which we haven't tested and which can change fast with the wavelength. The mean index rises by 0.1289 from 656 to 486 nm, for an Abbe number of 11.6, which doesn't count, since the crystal absorbs at or near those wavelengths.", "Sunlight (AM1.5G) offers 30.3 mA/cm² above the band gap of 1.46 eV, of which a film 500 nm thick on a mirror, with no reflection at its front, absorbs 25.2 by direct transitions. With only the radiative loss of a perfect absorber with that gap, a film's efficiency would be 27.0%. That is as uncertain as the absorption near the edge.", "The shift exceeds the gap that it corrects, so the strength of the absorption near the edge is uncertain. Where that absorption is strong, the index is uncertain too, even at long wavelengths. In a magnet one shift for all transitions is crude, and those within an ion's own shell, which colour many such crystals, are missing. Its magnetic order, with its orbitals, has less symmetry than the given structure, and so adds to any difference between polarisations. Domains, or warmth, would average that part out. Local fields, which are strong in a molecule or a molecular ion, would lower the index most along its bonds, and can halve the birefringence. With Tl, spin–orbit coupling could lower the edge by anything from almost nothing to about 1.2 eV, and no value from this spectrum is corrected for that. If p, d or f levels of Tl form a band edge, spin–orbit coupling mixes them, which can brighten a weak or forbidden transition, though not one that parity forbids.", "The remaining notes are on the crystal's structure and ground state.", "The crystal's relaxation moved far from the starting structure."]}, "run_times": {"this_property": ["HSE06 single point with band energies (18 atoms, 18 k-points, bands at 8 k-points, spin-polarised): 2.6 min on 32 vCPUs (Intel Xeon).", "r²SCAN+rVV10 single point with independent-particle optics (18 atoms, 80 k-points, 40-point k-mesh for the optics, 185 bands, k·p interpolation between the k-points, spin-polarised): 2.4 min on 16 vCPUs (Intel Xeon).", "r²SCAN+rVV10 single point with independent-particle optics (18 atoms, 80 k-points, 1 k-point for the optics, 29 empty bands, spin-polarised): 2.3 min on 16 vCPUs (Intel Xeon).", "Together these used 2.6 vCPU-hours."]}}